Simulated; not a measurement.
{"formula": "RbAs", "space_group": "P2_12_12_1", "property": "Bader charges", "method": {"name": "r²SCAN+rVV10, with Bader's analysis of the density", "program": "our DFT code", "known_error": "In our tests on over 100 crystals, our DFT code's and VASP's mean charges of an element differed by 0.01 e in the median, and by about 0.3 e at most, in perchlorates, where our DFT code's match a calculation with all the electrons."}, "notes": ["A Bader charge is not an oxidation state: in a salt it's usually smaller, and in an alloy it also counts how the atoms share the space.", "Our own script averages the atoms' charges, and gives any maximum of the density on a bond between two like atoms of a non-metal or metalloid to those atoms."], "caution": "The crystal's structure or ground state is in some doubt; see the notes after the results.", "structure": {"cell": {"a": 6.56, "b": 6.88, "c": 11.98}, "sites": [["Rb", "4a", 0.0959, 0.1122, 0.4153], ["Rb", "4a", 0.1723, 0.3378, 0.78], ["As", "4a", 0.0913, 0.5727, 0.5286], ["As", "4a", 0.1738, 0.1811, 0.1086]], "relaxed_in": "r²SCAN+rVV10", "starting_structure": "a measured one from the Crystallography Open Database"}, "values": {"mean_charges_e": {"Rb": 0.74, "As": -0.74}, "mean_basin_volumes_Å3": {"Rb": 30.1, "As": 37.5}}, "ground_state": {"method": "r²SCAN+rVV10", "program": "our DFT code", "energy_above_hull_meV_per_atom": 0, "magnetic_order": "none"}, "notes_on_the_results": {"notes": ["The remaining notes are on the crystal's structure and ground state.", "At its size, the gap in r²SCAN+rVV10 is typically 20 to 40% too narrow, by our tests, and can be under half the real one."]}, "run_times": {"this_property": ["Our DFT code, r²SCAN+rVV10 single point with Bader charges (16 atoms, 72 k-points): 19 s on 16 vCPUs (AMD EPYC)."]}}